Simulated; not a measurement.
{"formula": "BaSr2CaTe4", "space_group": "P2/m", "property": "infrared spectrum", "method": {"name": "r²SCAN+rVV10, from the harmonic vibrations at Γ and the Born charges, with the response to a field in r²SCAN", "program": "dft", "known_error": "In our tests of r²SCAN on 200 measured infrared and Raman lines of 41 crystals, half of the frequencies were within 1.6% and nine in ten within 7%, soft ones worst, but no intensity was compared with a measurement."}, "notes": ["By symmetry, the optical modes are 4Ag + 2Bg, seen in Raman spectra alone; and 5Au + 10Bu, seen in infrared spectra alone.", "Only a few kinds of bond are examined in naming a mode's motion, so it may also stretch others.", "The lines are at their harmonic, transverse frequencies. Stability away from Γ wasn't calculated. Intensities are areas, averaged over directions and for a mole of the formula as it's written. A relative one has the largest as 100, and is null where symmetry forbids the line. Brackets give the direction of the field that is absorbed. Only the main shares of the kinetic energy are given.", "The values leave out spin–orbit coupling.", "The remaining notes are on the crystal's structure and ground state.", "The gap in r²SCAN+rVV10 is typically 20 to 30% too narrow, by our tests.", "With spin–orbit coupling a gap in r²SCAN+rVV10 is usually too narrow, so it needn't be nearer the real one than the gap without."], "caution": "Some of these results are doubtful; see the notes after them.", "values": {"infrared_active_lines": 15, "strongest_line_cm-1": 113, "its_intensity_km_per_mol": 288, "total_intensity_km_per_mol": 1471, "highest_polar_longitudinal_frequency_cm-1": 185, "lines": [{"frequency_cm-1": 48, "symmetry": "Bu (⊥ b)", "relative_intensity": 0, "raman_active": false, "kinetic_energy": "Te 62%, Sr 18%, Ba 16%"}, {"frequency_cm-1": 48, "symmetry": "Au (∥ b)", "relative_intensity": 1, "raman_active": false, "kinetic_energy": "Te 62%, Sr 19%, Ba 16%"}, {"frequency_cm-1": 70, "symmetry": "Ag", "relative_intensity": null, "raman_active": true, "kinetic_energy": "Te 100%"}, {"frequency_cm-1": 72, "symmetry": "Bu (⊥ b)", "relative_intensity": 5, "raman_active": false, "kinetic_energy": "Te 62%, Ba 23%"}, {"frequency_cm-1": 73, "symmetry": "Bg", "relative_intensity": null, "raman_active": true, "kinetic_energy": "Te 100%"}, {"frequency_cm-1": 92, "symmetry": "Au (∥ b)", "relative_intensity": 17, "raman_active": false, "kinetic_energy": "Sr 51%, Ba 35%"}, {"frequency_cm-1": 93, "symmetry": "Bu (⊥ b)", "relative_intensity": 15, "raman_active": false, "kinetic_energy": "Sr 59%, Ba 28%", "motion": "stretches Sr–Te"}, {"frequency_cm-1": 94, "symmetry": "Au (∥ b)", "relative_intensity": 3, "raman_active": false, "kinetic_energy": "Sr 58%, Ba 24%", "motion": "stretches Sr–Te"}, {"frequency_cm-1": 96, "symmetry": "Bu (⊥ b)", "relative_intensity": 9, "raman_active": false, "kinetic_energy": "Sr 59%, Ba 20%, Te 16%", "motion": "stretches Sr–Te"}, {"frequency_cm-1": 98, "symmetry": "Bg", "relative_intensity": null, "raman_active": true, "kinetic_energy": "Te 100%"}, {"frequency_cm-1": 100, "symmetry": "Ag", "relative_intensity": null, "raman_active": true, "kinetic_energy": "Te 100%"}, {"frequency_cm-1": 100, "symmetry": "Ag", "relative_intensity": null, "raman_active": true, "kinetic_energy": "Te 100%"}, {"frequency_cm-1": 113, "symmetry": "Bu (⊥ b)", "relative_intensity": 100, "raman_active": false, "kinetic_energy": "Sr 42%, Te 25%, Ca 18%", "motion": "stretches Sr–Te"}, {"frequency_cm-1": 116, "symmetry": "Ag", "relative_intensity": null, "raman_active": true, "kinetic_energy": "Te 100%"}, {"frequency_cm-1": 117, "symmetry": "Bu (⊥ b)", "relative_intensity": 70, "raman_active": false, "kinetic_energy": "Sr 29%, Ca 27%, Ba 22%", "motion": "stretches Ca–Te and Sr–Te"}, {"frequency_cm-1": 124, "symmetry": "Au (∥ b)", "relative_intensity": 96, "raman_active": false, "kinetic_energy": "Ca 81%, Te 16%", "motion": "stretches Ca–Te"}, {"frequency_cm-1": 130, "symmetry": "Bu (⊥ b)", "relative_intensity": 61, "raman_active": false, "kinetic_energy": "Te 39%, Sr 34%", "motion": "stretches Sr–Te"}, {"frequency_cm-1": 132, "symmetry": "Au (∥ b)", "relative_intensity": 54, "raman_active": false, "kinetic_energy": "Sr 49%, Te 42%", "motion": "stretches Sr–Te"}, {"frequency_cm-1": 136, "symmetry": "Bu (⊥ b)", "relative_intensity": 42, "raman_active": false, "kinetic_energy": "Te 45%, Sr 38%", "motion": "stretches Sr–Te"}, {"frequency_cm-1": 159, "symmetry": "Bu (⊥ b)", "relative_intensity": 15, "raman_active": false, "kinetic_energy": "Ca 47%, Sr 40%", "motion": "stretches Ca–Te and Sr–Te"}, {"frequency_cm-1": 170, "symmetry": "Bu (⊥ b)", "relative_intensity": 22, "raman_active": false, "kinetic_energy": "Ca 69%, Sr 25%", "motion": "stretches Ca–Te"}]}, "structure": {"cell": {"a": 8.187, "b": 4.727, "c": 8.194, "beta": 109.44}, "sites": [["Ba", "1a", 0, 0, 0], ["Sr", "1e", 0.5, 0.5, 0], ["Sr", "1g", 0.5, 0, 0.5], ["Ca", "1f", 0, 0.5, 0.5], ["Te", "2m", 0.2461, 0, 0.7374], ["Te", "2n", 0.2547, 0.5, 0.2632]], "relaxed_in": "r²SCAN+rVV10", "starting_structure": "a calculated one from the Alexandria database"}, "ground_state": {"method": "r²SCAN+rVV10", "program": "dft", "energy_above_hull_meV_per_atom": 29, "magnetic_order": "none"}, "notes_on_the_results": {"notes": ["The second strongest line, at 124 cm⁻¹, is 96% as strong as the strongest, so a small error could make them change places.", "The Born charges, as means over directions and each element's atoms, are 2.50 for Ba, 2.37 for Sr, 2.41 for Ca and −2.42 for Te."]}, "run_times": {"this_property": ["r²SCAN+rVV10 finite-difference Γ-point phonons with their ground state (8 atoms, 54 k-points): 53 s on 16 vCPUs (Intel Xeon).", "r²SCAN DFPT permittivity and Born charges with their ground state (8 atoms, 54 k-points, further k-points of its own for the field's response): 51 s on 16 vCPUs (AMD EPYC).", "Together these used 28 vCPU-minutes."]}}